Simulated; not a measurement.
{"formula": "ScFe6Ga6", "space_group": "Immm", "property": "Bader charges", "method": {"name": "r²SCAN, with Bader's analysis of the density", "program": "our DFT code", "known_error": "In our tests on over 100 crystals, our DFT code's and VASP's mean charges of an element differed by 0.01 e in the median, and by about 0.3 e at most, in perchlorates, where our DFT code's match a calculation with all the electrons."}, "notes": ["Sites are numbered by element in the order of the structure's list, and are given only where an element's atoms differ by 0.05 e or more.", "A Bader charge is not an oxidation state: in a salt it's usually smaller, and in an alloy it also counts how the atoms share the space.", "Our own script averages the atoms' charges, and gives any maximum of the density on a bond between two like atoms of a non-metal or metalloid to those atoms.", "Electrons between the atoms, as in an electride, count as an atom's unless the density has a maximum there.", "The remaining notes are on the crystal's structure and ground state.", "r²SCAN can give a metal moments that are too large, or that the real one lacks, and can choose the wrong order."], "structure": {"cell": {"a": 4.974, "b": 8.453, "c": 8.561}, "sites": [["Sc", "2a", 0, 0, 0], ["Fe", "4h", 0, 0.2571, 0.5], ["Fe", "8k", 0.25, 0.25, 0.25], ["Ga", "4g", 0, 0.3278, 0], ["Ga", "4i", 0, 0, 0.3416], ["Ga", "4j", 0.5, 0, 0.1791]], "relaxed_in": "r²SCAN", "starting_structure": "a measured one from the Crystallography Open Database"}, "values": {"mean_charges_e": {"Sc": 1.54, "Fe": -0.09, "Ga": -0.16}, "charges_of_unlike_sites_e": {"Ga1": -0.16, "Ga2": -0.08, "Ga3": -0.25}, "mean_basin_volumes_Å3": {"Sc": 11.2, "Fe": 12.6, "Ga": 15.5}}, "ground_state": {"method": "r²SCAN", "program": "our DFT code", "energy_above_hull_meV_per_atom": 0, "magnetic_order": "ferromagnetic"}, "run_times": {"this_property": ["Our DFT code, r²SCAN single point with Bader charges (13 atoms, 576 k-points, spin-polarised): 32 s on 16 vCPUs (AMD EPYC)."]}}